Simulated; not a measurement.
{"formula": "ZnBeS2", "space_group": "P-4m2", "property": "Seebeck coefficient against doping and temperature", "of": {"carriers": "electrons"}, "method": {"name": "Boltzmann equation at a constant relaxation time, on r²SCAN's bands with spin–orbit coupling", "program": "The DFT code and BoltzTraP2 26.3.1", "known_error": "In our only tests with gaps over 1 eV in r²SCAN, on three oxides and TiCoSb, whose gaps reach 2.2 eV, it fell short of all 14 measured coefficients, typically by a third."}, "notes": ["BoltzTraP2 interpolated the bands from 230 k-points that symmetry leaves distinct, and misses further points near the edges by about 1 meV.", "Each mass is that of one parabolic band with as many electrons and the same conductivity or Seebeck coefficient.", "The values without an axis are for grains of all orientations side by side.", "While one sign of carrier conducts, the coefficient depends on how the relaxation time changes with energy, and not on its length. The second set of values has scattering in proportion to the density of states, which in doped crystals missed measurements by more, nearly always falling short, and sometimes had the wrong sign.", "Doping only moves the Fermi level in the static crystal's bands, which is crude at 10²¹ per cm³. Phonon drag and polarons are left out, and whether the crystal can be so doped or so heated isn't calculated.", "The remaining notes are on the crystal's structure and ground state.", "The gap in r²SCAN is typically 20 to 30% too narrow, by our tests."], "caution": "Some of these results are doubtful; see the notes after them.", "values": {"net_doping_per_cm3": [1e+18, 1e+19, 1e+20, 1e+21], "seebeck_coefficient_microvolt_per_K": {"300 K": [-466, -273, -115, -36], "600 K": [-576, -380, -198, -72], "900 K": [-642, -445, -255, -106]}, "seebeck_coefficient_with_scattering_by_density_of_states_microvolt_per_K": {"300 K": [-394, -208, -60, -19], "600 K": [-498, -303, -129, -38], "900 K": [-562, -366, -182, -57]}, "seebeck_coefficient_by_axis_microvolt_per_K": {"a": {"300 K": [-473, -280, -124, -37], "600 K": [-588, -392, -209, -74], "900 K": [-653, -456, -265, -108]}, "c": {"300 K": [-458, -265, -104, -34], "600 K": [-560, -364, -182, -68], "900 K": [-626, -428, -240, -102]}}, "conductivity_over_relaxation_time_1e18_per_ohm_m_s": {"300 K": [0.059, 0.59, 5.8, 50], "600 K": [0.057, 0.57, 5.5, 49], "900 K": [0.054, 0.54, 5.3, 49]}, "conductivity_over_relaxation_time_by_axis_1e18_per_ohm_m_s": {"a": {"300 K": [0.046, 0.47, 4.8, 49], "600 K": [0.048, 0.48, 4.9, 48], "900 K": [0.049, 0.49, 4.9, 48]}, "c": {"300 K": [0.085, 0.85, 7.7, 51], "600 K": [0.074, 0.74, 6.9, 51], "900 K": [0.066, 0.65, 6.2, 51]}}, "fermi_level_above_the_conduction_band_bottom_eV": {"300 K": [-0.07, 0.0, 0.09, 0.34], "600 K": [-0.2, -0.08, 0.06, 0.33], "900 K": [-0.36, -0.18, 0.01, 0.32]}, "conductivity_mass_in_electron_masses": {"300 K": [0.47, 0.48, 0.49, 0.57], "600 K": [0.5, 0.5, 0.51, 0.57], "900 K": [0.52, 0.52, 0.53, 0.58]}, "seebeck_mass_in_electron_masses": {"300 K": [0.81, 0.82, 0.92, 1.2], "600 K": [0.95, 0.96, 1.0, 1.2], "900 K": [1.1, 1.1, 1.1, 1.3]}, "highest_power_factor_over_relaxation_time_1e10_W_per_m_K2_s": {"300 K": 8.4, "600 K": 27, "900 K": 54}, "doping_at_that_power_factor_per_cm3": {"300 K": 2e+20, "600 K": 4e+20, "900 K": 1e+21}, "seebeck_coefficient_at_that_power_factor_microvolt_per_K": {"300 K": -81, "600 K": -111, "900 K": -106}, "with_a_coefficient_of_at_least_100_microvolt_per_K": {"highest_power_factor_over_relaxation_time_1e10_W_per_m_K2_s": {"300 K": 8.1}, "doping_at_that_power_factor_per_cm3": {"300 K": 1e+20}, "seebeck_coefficient_at_that_power_factor_microvolt_per_K": {"300 K": -100}}, "gap_of_these_bands_eV": 3.49}, "structure": {"cell": {"a": 3.608, "c": 5.189}, "sites": [["Zn", "1a", 0, 0, 0], ["Be", "1c", 0.5, 0.5, 0.5], ["S", "2g", 0, 0.5, 0.2772]], "relaxed_in": "r²SCAN", "starting_structure": "a calculated one from the Open Quantum Materials Database"}, "ground_state": {"method": "r²SCAN", "program": "dft", "energy_above_hull_meV_per_atom": 32, "magnetic_order": "none"}, "notes_on_the_results": {"notes": ["The bands have a gap of 3.49 eV, against a gap of 3.52 eV without spin–orbit coupling.", "Within 0.3 eV of their bottom, the conduction bands have minima at M (one valley), at M (one valley, 0.02 eV higher) and at Γ (one valley, 0.12 eV higher). Valleys with a barrier of under 15 meV between them count as one.", "The highest power factor is sought among the dopings of 10¹⁷ to 10²¹ per cm³ that give the coefficient the carriers' own sign, and leave the Fermi level within 0.5 eV of the gap. At 900 K it is still rising at one of those limits. At 300 K its coefficient is under 100 μV/K in size, so the carriers' own conduction of heat would leave a poor thermoelectric."]}, "run_times": {"this_property": ["r²SCAN+SOC single point with band energies, 3 runs (4 atoms, 150 k-points): from 12 s (bands at 63 k-points) to 22 s (bands at 80 k-points) on 4 vCPUs (Intel Xeon), summing to 55 s.", "BoltzTraP2, band interpolation and Boltzmann transport (4 atoms, 12 bands, 230 irreducible k-points): 4 s on 4 vCPUs (AMD EPYC).", "BoltzTraP2, band interpolation and search for valleys (4 atoms, 12 bands, 230 irreducible k-points): 3 s on 4 vCPUs (AMD EPYC).", "Together these used 4.1 vCPU-minutes."]}}